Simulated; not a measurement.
{"formula": "EuNb2O6", "space_group": "Pnma", "property": "orbital make-up of the electronic states", "method": {"name": "r²SCAN, with Löwdin's projections of the states", "program": "our DFT code", "known_error": "In our tests on 61 crystals, our DFT code and VASP agreed within 0.05 eV on a centre and 1 point on a share nine times in ten, but another choice of orbitals often changes a share by 10 to 60% of itself, and typically moves a centre by 0.1 eV, or by 0.3 for an early metal's d and 0.7 for a metal's p."}, "notes": ["Our DFT code projects the states on free atoms' orbitals, made orthogonal by Löwdin's method, and our own script averages over energy, so counts and shares are approximate.", "A shell's centre is the mean energy of the middle 80% of its filled states, over all its element's atoms, and its marks are the means around their 10% and 90% points. Its count includes its share of the bonds, so a formally empty shell has one too.", "What a shell has below the lowest energy that is counted, as in the 2s bands of N, O and F, is left out, so its count can be short.", "Energies are from the valence-band top, and states are counted down to −12 eV. A shell may have gaps between its marks, so its centre is a mean and needn't be a level. Weight in a distant band can pull a mark far out, and the centre too.", "The shares of the highest filled and the lowest empty state are means over any states that are degenerate with them. Those within 0.3 eV can differ, since a flatter band nearby can outweigh that state.", "The rest of the states lies in shells that aren't named, such as most elements' outer s, or in no orbital, as between the atoms. Most metals' empty p shells aren't projected on, so their neighbours' counts and shares take in part of that weight.", "The d shell of Eu is wide enough to take in part of the neighbours' states, so its weight in the filled states can be too high.", "These states are calculated without spin–orbit coupling, which would split Eu 4f.", "The remaining notes are on the crystal's structure and ground state.", "r²SCAN can make the volume of a compound of divalent Eu 5% too small.", "r²SCAN puts europium's filled 4f states too high, so the real gap may be much wider than r²SCAN's.", "r²SCAN can choose the wrong magnetic order, or give one to a crystal that really has none."], "caution": "The crystal's structure or ground state is in some doubt; see the notes after the results.", "structure": {"cell": {"a": 11.141, "b": 7.622, "c": 5.469}, "sites": [["Eu", "4c", 0.0426, 0.25, 0.0434], ["Nb", "8d", 0.1427, 0.5053, 0.5341], ["O", "4c", 0.1458, 0.25, 0.4574], ["O", "4c", 0.3747, 0.25, 0.1462], ["O", "8d", 0.0252, 0.5387, 0.2748], ["O", "8d", 0.2103, 0.0539, 0.8712]], "relaxed_in": "r²SCAN", "starting_structure": "a calculated one from the Materials Project"}, "values": {"filled_shells": {"Eu 5d": {"electrons_per_atom": 0.9, "centre_eV": -5.89, "lower_mark_eV": -7.6, "upper_mark_eV": -4.1}, "Eu 4f": {"electrons_per_atom": 6.7, "centre_eV": -0.29, "lower_mark_eV": -0.5, "upper_mark_eV": -0.1}, "Nb 4d": {"electrons_per_atom": 2.5, "centre_eV": -6.68, "lower_mark_eV": -8.0, "upper_mark_eV": -3.8}, "O 2p": {"electrons_per_atom": 4.8, "centre_eV": -5.42, "lower_mark_eV": -7.6, "upper_mark_eV": -3.9}}, "shares_within_0.3_eV_of_the_valence_band_top_percent": {"Eu 4f": 92, "Nb 4d": 5, "O 2p": 2}, "shares_within_0.3_eV_of_the_conduction_band_bottom_percent": {"Nb 4d": 65, "Eu 4f": 25, "O 2p": 8, "Eu 5d": 1, "the rest": 1}, "shares_of_the_highest_filled_state_percent": {"Eu 4f": 95, "O 2p": 2, "Nb 4d": 2, "Eu 5d": 1, "the rest": 1}, "shares_of_the_lowest_empty_state_percent": {"Eu 4f": 68, "Nb 4d": 30, "O 2p": 2, "the rest": 1}}, "ground_state": {"method": "r²SCAN", "program": "our DFT code", "energy_above_hull_meV_per_atom": 0, "magnetic_order": "antiferromagnetic"}, "notes_on_the_results": {"notes": ["The remaining notes are on the crystal's structure and ground state.", "The crystal's relaxation began in space group P2_1/c with 36 atoms in the primitive cell, and ended within 0.03 Å of the higher symmetry of space group Pnma.", "Learned potentials relaxed some other structures of this formula and put them higher, and DFT didn't calculate them, so one may still be lower."]}, "run_times": {"this_property": ["Our DFT code, r²SCAN single point with density of states (36 atoms, 140 k-points, 400-point k-mesh for the density of states, spin-polarised): 11 min on 16 vCPUs (AMD EPYC)."]}}